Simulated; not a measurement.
{"film": "Ni", "face": "Ni(111)", "precursor": "NiCl2", "co_reactants": ["CH3CH(CH3)OH"], "about": "A calculated cycle of thermal atomic layer deposition (ALD), in growth on one face of the film itself, so it says nothing of nucleation on another material. Its values are calculated, and use a measurement only where they say so. The precursor and the process may never have been tried, and volatility wasn't calculated. * marks an adsorbed species, (g) a gas and (s) a solid. Formulas show which atoms are joined, and no multiple bonds.", "caveat": "In rev-vdW-DF2's tests of this slab with Cl, CO and an adatom, a finer k-mesh than the energies' moved an energy of adsorption by up to 0.01 eV (0.8%), a wider cell (where the site was the same) by 0.007 eV (0.4%), and more held layers by 0.01 eV (0.6%), where the percentages are of those energies' mean size. r²SCAN+rVV10 makes the clean slab a stronger magnet than rev-vdW-DF2 does (0.81 μB an atom against 0.65), and can stand apart on it: counted from CH₄ and H₂, it puts a C atom 0.48 eV higher, against at most 0.13 on the pure metals without spin.", "series": ["Thermal ALD on Ni(111) with CH3CH(CH3)OH, in which the metal's precursor changes", "Thermal ALD on Ni(111) from NiCl2, in which the co-reactant changes", "Thermal ALD from NiCl2 and CH3CH(CH3)OH, in which the film or its face changes"], "conditions": "NiCl2 at 10 Pa for 2 s, then CH3CH(CH3)OH at 100 Pa for 10 s, each followed by 5 s in vacuum. Single NiCl2 units are in equilibrium with larger molecules, which are taken to land as such units with no barrier.", "method": {"slab": "The slab was cut from the crystal at rev-vdW-DF2's lattice (a = 3.497 Å), and is 6.1 Å thick, with its lowest 50% of atoms held. It's a magnet in rev-vdW-DF2, with up to 0.7 μB on an atom, and the learned potentials that proposed its structures take no spin.", "dft": "Plane-wave PAW DFT in our DFT code. Each adsorbed fragment and each step was calculated alone on a slab about 11 to 14 Å wide. Learned potentials proposed poses and paths, and rev-vdW-DF2 gave the structures and the adsorbates' harmonic vibrations. r²SCAN+rVV10, optB88-vdW and RPBE are single points on those. optB88-vdW is close kin to rev-vdW-DF2, so their agreement shows little. RPBE has no dispersion, and can leave a molecule unbound on those structures, which acts as a false barrier to its landing, so its kinetics means little for bulky precursors.", "network": "The steps were listed by rule: the loss of each ligand, the scissions of small fragments, chosen transfers of H and of ligands, and the ways to volatile products. A step outside that list may be faster. A metal complex or silane that any of our cycles doses is taken only in the pose in which it lands, even where a step makes it on the face. Some have a form that is lower by 0.2 to about 2 eV, so such a step can be far too slow. A larger ligand breaks down only by the one or two routes that a rough search with the learned potential PET-MAD found easiest, and takes H in one order. That choice matters: for one Ru precursor, adding other cycles' carbon fragments cut the growth 7 to 600 times, and the precursor's own deposition thousands of times.", "rates": "Harmonic transition-state theory, on the adsorbates' own modes less a saddle's lowest, with those under 50 cm⁻¹ raised to that, and ideal gases with their full entropy. There's no tunnelling, and equivalent paths count once. Diffusion and a molecule's landing in its adsorbed state are assumed to have no barrier. An atom joins or leaves a solid, with no barrier, as a bare adatom. On a flat face a lone one usually lies well above the solid, so the last ligand may leave more easily at a real step or island. A metal atom can also do so with one of the face's O, as at a kink, and in a further run with one halogen. Either can give etching, which may or may not be real. Where DFT's layers of a compound film's own elements, or of Al or Zn, gather into islands, atoms also pass straight between those and the solids, which can speed etching as well as growth, though a step's values are a lone adatom's. Other atoms first have to leave theirs.", "simulation": "Our own mean-field rate equations, with 15 sites a nm² and nothing fitted to measurements, ran from the clean face for up to 100 cycles. Residues can go on building up for thousands, so even a growth that isn't marked as still changing may later fall, or stop. By-products never return, one with a metal, Si or B but no C or H leaves no faster than its vapour pressure in that functional allows (where it isn't also a reactant, and the calculated solids and 100 Pa of O2 can make it up; RPBE's is often many powers of ten above the others', and can give false etching), and the face keeps its structure. In a cycle, residues stay on top and block the face, and a solid that their chemical potentials favour is only noted. The precursor was also run by itself, on the steps that all its cycles on this face share, and once more with its metal's carbides, nitrides, oxides and phosphides free to grow and one atomic layer of the film within reach. Any carbon of its own can also become graphite, with no barrier, in a third such run, and in no other. In those three its own O, and its N except on a nitride, are crowded as its other fragments are. No other solid has a surface of its own, so the model can miss the growth of an oxide that ends a real window. The cycles ended sooner only where they repeated exactly, or were very slow to integrate. Any others are marked as still changing if their deposit varied by over 5% plus 0.005 atoms a nm² in the last 30, unless they swing. A swing's mean can depend on the time steps. Bare foreign adatoms that are under 1e-20 a site name no solid, unless the face also holds islands of them, or bare carbon chains.", "crowding": "A fragment's binding weakens as in DFT's layers of it, or of one with the same two or more atoms other than H, and steeply beyond the densest, which a small cell can make too sharp for a large ligand. Any other, and NH3, is raised by the layer's spreading pressure times its van der Waals footprint, and if it's volatile by at most its binding. Any attraction in DFT's layers is left out, unless single atoms gather into islands. A gas with a calculated vapour pressure counts as volatile above 1e-4 Pa, a sharp switch that can itself start or stop the growth. Only this cycle's own layers lend their curves, so another cycle on this face may crowd the same fragment differently. A molecule that may lie on top of the layer takes almost no room, so one that evaporates slowly can pile up past a layer. A metal complex's saddle is raised as its reactants are, and any other by the mean of its two sides. There are no hydrogen bonds between unlike species, so NH3 and H2O are hindered too much. In 5678 of our rev-vdW-DF2 calculations of a fragment or a saddle in a layer of another, made after this rule was chosen, the mean rise was 0.52 eV, and 0.80 eV by this rule, whose mean error was 0.50 eV (77% of the rises' mean size). 40% of those layers were of O, CO, Cl or F, and 75% on pure metals. A full layer can jam, since a step's products need their whole size in it, which can give a false lack of growth. Growth can be very sensitive to those sizes: making one residue 7% smaller cut one cycle's a hundredfold, and giving fragments that differ only in H their own sizes, in place of one, moved some onsets by over 200 K, in several functionals alike. The model also assumes that H crowds only H, that bare metal atoms crowd only each other, that a co-reactant's own O, N, halogen, Si, B, Al or Zn species crowd only each other (but for O beside a halide or oxide precursor), and that all the rest crowd each other. In DFT's layers those groups do crowd each other. The assumption stands in for a real layer's defects and for reactions on top of it, so the groups' amounts can add up to more than a real face holds. One further run has a single group. Where a layer was calculated in two cells, and its lone fragment binds more strongly in the wider one than in the narrower, that gain is left out, as is any smaller repulsion."}, "checks_against_measurements": ["This model missed our pass mark against published processes (70% of each outcome right, and temperatures within 50 K, better than guessing their median and 75% in order). So did an earlier version, whose cases guided its changes. It ran at its own doses, on flat faces, and is fitted to no case, but wasn't built blind to any. Growth counted, self-limited or not, at any temperature that the paper tried, unless one foreign solid stayed favoured. The figures are rev-vdW-DF2's. Its new cases are too few for a pass. Of 6 processes that grew the metal, it grew it in 3, but all of those are just old cases with one more dose. In 6 that grew an oxide or a nitride, it grew no metal, but nothing else either. For 7 precursors, its temperatures of decomposition were a mean 219 K from the published ones (42% of the absolute temperature; +162 K with its sign), or 120 K (23%; +40 K) if their carbon can become graphite, against 85 K for guessing their median. Many of the published ones are only upper bounds, and one is disputed. On the old cases, which are no test of the changes, it grew the metal in 19 of the 24 that did (RPBE in 4, and rev-vdW-DF2 in 2 if every adsorbate crowds every other), and wrongly in 3 of the 11 that didn't. It was off by 78 K (16%; +58 K) in 18 lowest reported temperatures of growth, against 47 K for guessing, and by 267 K (50%; +255 K) in 8 of decomposition, or 126 K (24%; +37 K) with graphite, against 86 K. Temperatures outside 50 to 650 °C count as those ends, and without graphite 9 of the 15 precursors didn't decompose below 650 °C. Most of the processes that grew the metal burn the ligands of Ru, Rh or Ir, and none confirms the model's growth from a chloride, or of a silicide or an aluminide.", "The model also missed our pass mark on published processes for Co, Cu, Ni, Pt, W and four nitrides, with no silicide or aluminide among them. They were listed beforehand, but the model was then changed after runs on closely related cycles, and a few weren't calculated. In rev-vdW-DF2 it grew the metal in 13 of 15 that did (7 if every adsorbate crowds every other, and 4 in RPBE), though two of those were only a Cu precursor's own decomposition. The count stayed at 13 until more of nitrogen's steps were added, which made it 14, but that came after these results had been seen, so the gain is no test. It grew the metal in just 2 of 12 more that had been set aside as poorer tests. It grew a conducting nitride in 2 of 10 that did, and only from 450 °C. Of 28 that gave an oxide, another nitride or nothing, it wrongly grew the conductor in 11 (4 with that crowding), and nothing in 14. With O₂ or O₃ as the only co-reactant, all 12 processes of Co, Cu, Ni and W really gave oxides, but it gave the metal in 7. It was off by a mean 122 K (23% of the absolute temperature; +89 K with its sign) in 11 lowest reported temperatures of growth, most of all on the nitrides, against 79 K for guessing their median. In 11 temperatures of decomposition, many only bounds and none on Cu or Ni, it was off by 264 K (51%; +264 K), or 135 K (26%; +84 K) with graphite, against 66 K. Those figures count as 650 °C the 2 that didn't grow below that, and the 7 that didn't decompose (1 with graphite).", "Against the tabulated enthalpies of 26 whole reactions of 12 precursors (halides, carbonyls and RuO₄), for each molecule of precursor, the mean absolute error was 1.57 eV (47% of the mean size) in rev-vdW-DF2, 1.59 (47%) in r²SCAN+rVV10, 1.94 (57%) in optB88-vdW and 1.76 (52%) in RPBE. Every one was too far uphill in every method, so the methods' spread doesn't show this error. VASP repeated three of them in all but RPBE, and was a further 0.05 to 0.36 eV uphill (2% to 13% of the error). In rev-vdW-DF2, 93 differences between them of over 0.3 eV (5.1 on average) were 15% off, and 95% had the right sign. So rev-vdW-DF2 missed our pass mark (0.5 eV and 15%). For 3 that burn two precursors' ligands, the mean absolute error was 5.53 eV (8.9% of the mean size) in rev-vdW-DF2, 4.46 (7.1%) in r²SCAN+rVV10, 5.67 (9.1%) in optB88-vdW and 4.88 (7.8%) in RPBE. So rev-vdW-DF2 missed our pass mark (the same).", "Against 15 barriers of small molecules on Ru, Rh, Ir and NiAl, derived from measurements (three are those of functionals that match molecular beams, one of them RPBE), the mean absolute error was 0.41 eV (46% of the mean size) in rev-vdW-DF2, 0.50 (55%) in r²SCAN+rVV10, 0.35 (39%) in optB88-vdW and 0.16 (18%) in RPBE. On average rev-vdW-DF2 put the 7 from the gas 0.56 eV (77%) too low, the 5 splittings on the surface 0.29 eV (31%) too low and the 3 recombinations 0.28 eV (22%) too high. In rev-vdW-DF2, 29 differences between them of over 0.2 eV (0.87 on average) were 58% off, and 86% had the right sign. So rev-vdW-DF2 missed our pass mark (0.2 eV and 25%, with differences under 50% off and 85% right in sign). RPBE met it. Trends between faces are barely tested. No measured case had a halogen, a precursor or a large ligand, or was on Mo or a silicide.", "Against 9 binding energies of H, O and small molecules on Ru, Rh and Ir, derived from measurements, the mean absolute error was 0.33 eV (29% of the mean size) in rev-vdW-DF2, 0.49 (43%) in r²SCAN+rVV10, 0.33 (29%) in optB88-vdW and 0.29 (25%) in RPBE. In rev-vdW-DF2, all of them were too strong. RPBE's error is mostly that of NH₃ and two alkanes, which it binds too weakly or not at all. In rev-vdW-DF2, 7 differences between them of over 0.2 eV (0.61 on average) were 25% off, and 100% had the right sign. So rev-vdW-DF2 missed our pass mark (0.2 eV and 25%, with differences under 50% off and 85% right in sign). Trends between faces are barely tested. No measured case had a halogen, a precursor or a large ligand, or was on Mo or a compound."], "this_network": {"fragments": 49, "steps": {"with a saddle": 71, "with an estimated top": 3, "dropped, since a fragment of theirs falls apart by itself": 1}, "layers": 11}, "how_steps_are_given": "Each functional's list is the reaction energy and the barrier (electronic, in eV), and log10 of the rate constant per second at 200, 300 and 400 °C. All are for the bare face, and count from reactants that lie apart, so crowding changes them. A rate is the constant times each reactant's coverage, and a landing's is for one site at its dose's pressure. The bonds and the prefactor are rev-vdW-DF2's, and the prefactor goes with the electronic barrier at 300 °C. The lists of fastest steps rank only scissions, chosen transfers and desorption, and not additions or most other reverse steps, which may be faster.", "cycle": {"simulation": "rev-vdW-DF2's at 325 °C", "outcome": "unlimited growth", "its last cycle's balance for each Ni atom, to two figures, without traces but with side reactions, which an endless supply of gas can make huge": "0.045 [NiCl2]2(g) + 0.91 NiCl2(g) → Ni(s) + Cl2(g)", "doubt": "For its gases to leave at 325 °C, the model's crowding has to weaken their binding: Cl2's by at least 2.4 eV. On a real face they may stay, or react in another way.", "route": "One closed route along that cycle's net flows, for one unit of Ni. Others run beside it, so its net reaction needn't be the balance. By rev-vdW-DF2's free energies, about 1e-3 Pa of each by-product would stop it, and the model lets none build up. On balance this route takes up no CH3CH(CH3)OH.", "net": {"reaction": "NiCl2(g) → Ni(s) + Cl2(g)", "electronic energy, and free energy at 200, 300 and 400 °C with each gas at 1 bar, in eV": {"rev-vdW-DF2": [0.29, 0.48, 0.52, 0.56], "r²SCAN+rVV10": [0.85, 1.03, 1.07, 1.11], "optB88-vdW": [0.4, 0.59, 0.63, 0.67], "RPBE": [0.85, 1.04, 1.08, 1.12]}, "agreement": "The functionals agree on the sign at 300 °C, where they differ by up to 0.56 eV, or 68% of its mean size.", "by_other_methods": {"about": "Enthalpy at 298 K, partly from measurement. The gases and the solid's free atoms are in each method, in Gaussians, with rev-vdW-DF2's vibrations. The atoms condense by their elements' measured enthalpies of sublimation (CRC Handbook, 2000), and a compound forms from its elements in rev-vdW-DF2. It has no spin–orbit coupling, whose lowering of a heavy atom would put deposition further downhill. No rate or simulation uses it. Against the tabulated enthalpies of 12 reductions of gaseous halides and oxides by H₂, the mean absolute error was 0.46 eV (20% of the mean size) in ωB97M-V, 0.55 (23%) in ωB97M(2) and 0.35 (15%) in CCSD(T). So ωB97M-V missed our pass mark (0.5 eV and 15%). On the 26 reactions by which the slabs' methods were checked, the mean absolute error was 0.72 eV (21% of the mean size) in ωB97M-V, 0.85 (25%) in ωB97M(2) and 0.32 (9.4%) in CCSD(T). On the 3 that burn ligands, the mean absolute error was 1.68 eV (2.7% of the mean size) in ωB97M-V, 1.68 (2.7%) in ωB97M(2) and 0.32 (2.1%) in CCSD(T) (on the 1 that gave a value). No scored case had Rh or Ir. The double hybrid ωB97M(2) can break down on Ni and Co complexes: it gives 4.0 eV for Ni(CO)4 → Ni + 4 CO, over twice CCSD(T)'s 1.9. No scored case had Co.", "enthalpy_at_25_°C_eV": {"CCSD(T)": 0.78, "ωB97M-V": 0.69, "ωB97M(2)": 0.96}}}, "doses": [{"dose": "NiCl2", "sum": "NiCl2(g) → Ni(s) + Cl2(g)", "steps": [{"step": "NiCl2(g) → NiCl2*", "rev-vdW-DF2": [-3.18, 0.0, 3.4], "r²SCAN+rVV10": [0.0], "optB88-vdW": [-3.14, 0.0, 3.5], "RPBE": [-1.83, 0.0, 3.9]}, {"step": "NiCl2* → NiCl* + Cl*", "rev-vdW-DF2": [0.14, 0.32, 9.3, 9.8, 10.3], "r²SCAN+rVV10": [0.07, 0.27, 9.8, 10.3, 10.6], "optB88-vdW": [0.14, 0.32, 9.3, 9.9, 10.3], "RPBE": [0.12, 0.31, 9.4, 10.0, 10.4], "bonds_at_the_saddle": "Ni–Cl 2.81 Å", "log10_prefactor": 12.7}, {"step": "NiCl* → Ni* + Cl*", "rev-vdW-DF2": [0.01, 0.23, 9.9, 10.4, 10.7], "r²SCAN+rVV10": [-0.02, 0.14, 10.9, 11.2, 11.4], "optB88-vdW": [0.05, 0.28, 9.5, 10.0, 10.4], "RPBE": [0.12, 0.37, 8.5, 9.1, 9.6], "bonds_at_the_saddle": "Ni–Cl 2.77 Å", "log10_prefactor": 12.4}, {"step": "2 Cl* → Cl2(g)", "note": "No minimum was found for Cl2*, whose pieces stand for it.", "rev-vdW-DF2": [4.49, 4.49, -31.2, -23.0, -17.3], "r²SCAN+rVV10": [5.29, 5.29, -39.7, -30.1, -23.3], "optB88-vdW": [4.47, 4.47, -31.0, -22.8, -17.1], "RPBE": [3.5, 3.5, -20.7, -14.3, -9.9], "log10_prefactor": 16.5}, {"step": "Ni* → Ni(s)", "reaction_energy_eV": {"rev-vdW-DF2": -1.17, "r²SCAN+rVV10": -1.26, "optB88-vdW": -1.11, "RPBE": -1.05}}]}]}, "competing_reactions": {"fastest_steps_of_each_reactant_and_ligand": {"NiCl2*": [{"step": "NiCl2* → NiCl* + Cl*", "values": "as above"}, {"step": "NiCl2* + H* → NiCl* + HCl*", "note": "Its top is the highest of several saddles.", "rev-vdW-DF2": [1.83, 1.87, -5.4, -1.8, 0.7], "r²SCAN+rVV10": [2.04, 2.1, -7.9, -3.9, -1.1], "optB88-vdW": [1.77, 1.78, -4.5, -1.0, 1.4], "RPBE": [1.53, 1.53, -1.3, 1.8, 3.9], "bonds_at_the_saddle": "Ni–Cl 3.53 Å, Cl–H 1.30 Å", "log10_prefactor": 14.6}, {"step": "NiCl2* → NiCl2(g)", "rev-vdW-DF2": [3.18, 3.18, -16.5, -10.7, -6.7], "r²SCAN+rVV10": [-17.1, -11.3, -7.2], "optB88-vdW": [3.14, 3.14, -16.1, -10.4, -6.4], "RPBE": [1.83, 1.83, -2.2, 1.1, 3.3], "log10_prefactor": 17.2}], "CH3CH(CH3)OH*": [{"step": "CH3CH(CH3)OH* → CH3CH(CH3)OH(g)", "rev-vdW-DF2": [0.72, 0.72, 9.5, 10.7, 11.5], "r²SCAN+rVV10": [0.9, 0.9, 7.6, 9.1, 10.1], "optB88-vdW": [0.81, 0.81, 8.6, 9.9, 10.8], "RPBE": [-0.09, 0.0, 13.0, 13.1, 13.1], "log10_prefactor": 17.0}, {"step": "CH3CH(CH3)OH* → CH3CH(CH3)O* + H*", "rev-vdW-DF2": [-0.68, 0.85, 5.9, 7.2, 8.1], "r²SCAN+rVV10": [-0.93, 0.76, 6.9, 8.0, 8.8], "optB88-vdW": [-0.66, 0.89, 5.5, 6.8, 7.8], "RPBE": [-0.32, 1.07, 3.6, 5.3, 6.5], "bonds_at_the_saddle": "O–H 1.26 Å", "log10_prefactor": 14.7}, {"step": "CH3CH(CH3)OH* → CH3C(CH3)OH* + H*", "rev-vdW-DF2": [0.13, 0.91, 5.2, 6.6, 7.6], "r²SCAN+rVV10": [0.15, 1.09, 3.4, 5.1, 6.3], "optB88-vdW": [0.2, 0.99, 4.4, 5.9, 7.0], "RPBE": [0.59, 1.13, 2.9, 4.7, 6.0], "bonds_at_the_saddle": "C–H 1.73 Å", "log10_prefactor": 14.6}]}, "the_precursor_alone": {"about": "One dose and purge of the precursor on the clean face at 400 °C, in rev-vdW-DF2's simulation.", "gases_given_off_less_taken_up_per_nm2": {"NiCl2(g)": -6.2, "Cl2(g)": 2.3, "[NiCl2]2(g)": -0.019}, "left_on_each_nm2": {"Cl*": 7.7}, "doubt": "For its gases to leave at 400 °C, the model's crowding has to weaken their binding: Cl2's by at least 2.2 eV. On a real face they may stay, or react in another way.", "one_of_its_routes": "NiCl2(g) → Ni(s) + 2 Cl*", "steps": [{"step": "NiCl2(g) → NiCl2*", "values": "as above"}, {"step": "NiCl2* → NiCl* + Cl*", "values": "as above"}, {"step": "NiCl* → Ni* + Cl*", "values": "as above"}, {"step": "Ni* → Ni(s)", "values": "as above"}]}, "by_thermodynamics": {"about": "Each reactant's most favourable overall reaction by itself or with the film, whatever its rate, among the calculated solids and this network's gases, by rev-vdW-DF2's free energy at 300 °C.", "NiCl2": {"reaction": "NiCl2(g) → NiCl2(s)", "electronic energy, and free energy at 200, 300 and 400 °C with each gas at 1 bar, in eV": {"rev-vdW-DF2": [-2.03, -1.04, -0.84, -0.64], "r²SCAN+rVV10": [-2.61, -1.61, -1.41, -1.22], "optB88-vdW": [-2.18, -1.18, -0.99, -0.79], "RPBE": [-0.91, 0.09, 0.29, 0.48]}, "agreement": "The functionals disagree on the sign at 300 °C, where they differ by up to 1.70 eV, or 193% of its mean size."}, "CH3CH(CH3)OH": {"reaction": "CH3CH(CH3)OH(g) → 1/2 C(s) + 1/2 CO2(g) + 2 CH4(g)", "electronic energy, and free energy at 200, 300 and 400 °C with each gas at 1 bar, in eV": {"rev-vdW-DF2": [-0.65, -1.7, -1.89, -2.07], "r²SCAN+rVV10": [-0.63, -1.68, -1.87, -2.05], "optB88-vdW": [-0.7, -1.75, -1.94, -2.12], "RPBE": [-0.94, -1.99, -2.18, -2.36]}, "agreement": "The functionals agree on the sign at 300 °C, where they differ by up to 0.31 eV, or 16% of its mean size."}}, "decomposition_in_the_gas": {"method": "Single points in Gaussian bases in our DFT code, on PBE0-D3(BJ) structures, for the single steps that a search with the learned potential OrbMol-v2 found likeliest. Saddles have transition-state theory's rates, and bonds that break without one a ceiling, from rejoining at every collision. The rates are for 10 Pa of the vapour in 100 Pa of N2, and are forward ones alone, so less is lost where the products rejoin. Surfaces, chains and routes of several steps aren't counted, and can be far faster. Against 5 measured rates of silanes' and aluminium alkyls' eliminations at high pressure, the rates were off by a mean factor of 18.1 in ωB97M-V, 19.8 in PBE0-D3(BJ) and 86.0 in r²SCAN-D4. As free-energy barriers, in ωB97M-V, 8 differences between them of over 0.2 eV (0.68 on average) were 29% off, and 100% had the right sign. So ωB97M-V missed our pass mark (tenfold, with differences under 50% off and 85% right in sign). No transition metal's rate was checked, nor the slowing at low pressure. These rates aren't in the simulation.", "NiCl2": {"fastest_at_400_°C": "NiCl2 → NiCl + Cl", "doubts": ["These are the rates of the route through single NiCl2 alone, and neither the vapour's rate nor a ceiling on it: at 300 °C it's mostly oligomers, which may decompose far faster by themselves."], "log10 of the calculated channels' forward rate per second at 200, 300 and 400 °C": {"ωB97M-V": [-29.8, -21.9, -16.8], "PBE0-D3(BJ)": [-31.4, -23.2, -17.9], "r²SCAN-D4": [-35.1, -26.2, -20.6], "ωB97M(2)": [-28.6, -20.9, -16.0], "CCSD(T)": [-32.5, -24.1, -18.7]}, "notes_on_the_results": {"doubts": ["The splitting of Ni2Cl4 isn't counted as decomposition. In ωB97M-V, under 0.1% of the formula units in 10 Pa are single NiCl2 at 100 °C, and 96.7% at 400 °C. The total lacks their reactions with each other, and the oligomers' own channels."]}}, "CH3CH(CH3)OH": {"fastest_at_400_°C": "CH3CH(CH3)OH → CH3CHCH2 + H2O", "log10 of the calculated channels' forward rate per second at 200, 300 and 400 °C": {"ωB97M-V": [-16.1, -10.9, -7.3], "PBE0-D3(BJ)": [-15.7, -10.5, -6.9], "r²SCAN-D4": [-14.0, -9.2, -5.6], "ωB97M(2)": [-16.6, -11.3, -7.6], "CCSD(T)": [-16.9, -11.6, -7.8]}}}}, "simulated_growth": {"about": "Simulated every 25 °C. Growth is the metal's atoms a nm² in the last cycle, and counts from 0.15. It's unlimited, as in chemical vapour deposition, if it's over 30 or if a dose of the precursor by itself still deposits over a quarter as much after 200 to 1,900 s of it, on the shared steps, which lack any traps or routes that this cycle's add. That deposit may then still be changing, by tenfold or more. What one reactant deposits otherwise is named at about that share, and etching is a net loss of the metal. Such rates assume an endless supply of gas. Self-limited growth needn't be saturated, since the cycle may clear the residues that stop a reactant by itself. A window is where growth is self-limited, the metal's share of the deposit is within 9 at.% of the film's, the precursor doesn't go on depositing with its residues, and no foreign solid is named. One is named only if it's favoured at the end of every dose (in unlimited growth, of the precursor's), among the elements and the incomplete set of compounds, nearly all binary, that were calculated. The face also has to hold over one atom a nm² of each of its foreign elements, even if only in whole ligands, so a solid may be favoured within a window too. Of several, the one that gains most for each of its atoms is named, though another may be more stable. All four functionals put every checked deposition from a halide, a carbonyl or RuO4 too far uphill, by about half of its enthalpy's mean size, so a lack of growth, or etching, may be false even where they agree.", "doubt": "For this halide the functionals may err downhill. rev-vdW-DF2's enthalpy of NiCl2(g) → Ni(s) + Cl2(g) at 25 °C is 0.29 eV, 63% under CCSD(T)'s 0.78 (which uses the metal's measured sublimation), and optB88-vdW's is near it. So their growth, above all by the precursor alone, may be false or begin too cold. With no Hubbard U, rev-vdW-DF2 forms NiO from its elements with a static energy of -1.50 eV, 40% less in size than r²SCAN+rVV10's -2.51, so it may miss an oxide. In rev-vdW-DF2 NiCl2's dose is over 10,000 times its vapour pressure at 50 to 275 °C, so it would probably just condense there. The model doesn't let it, so any growth there may be false.", "rev-vdW-DF2": {"outcomes": {"50 to 150 °C": "no growth of Ni", "175 to 225 °C": "no growth of Ni, with solid NiCl2 favoured", "250 to 300 °C": "no growth of Ni", "325 to 475 °C": "unlimited growth", "500 to 650 °C": "unlimited growth, with solid C favoured"}, "°C": [100, 150, 200, 250, 300, 350, 400], "Ni in a cycle": [0, 0, 0, 0.0059, 0.053, 0.41, 2.4], "Ni from the precursor alone": [0.02, 0, 0, 0, 0.053, 0.41, 2.3], "at_300_°C_where_the_cycles_give_no_growth": {"left_on_each_nm2": {"Cl*": 8.2}, "most_limiting_step": "2 Cl* → Cl2(g), in the dose and purge of NiCl2. Its barrier on the bare face is 4.49 eV. Made ten times faster both ways, it raises the growth a few cycles later from 0.053 to 0.2, the most of 3 tried that pile up no residue. Over the last 20 of 200 more cycles the mean growth is 0.2 with that haste, and 0.053 without."}}, "r²SCAN+rVV10": {"outcomes": {"50 to 300 °C": "no growth of Ni, with solid NiCl2 favoured", "325 to 450 °C": "no growth of Ni", "475 °C": "self-limited growth", "500 °C": "self-limited growth, with solid C favoured", "525 to 600 °C": "no growth of Ni, with solid C favoured", "625 to 650 °C": "unlimited growth, with solid C favoured"}, "°C": [100, 150, 200, 250, 300, 350, 400], "Ni in a cycle": [0, 0, 0, 0, 0, 0, 0.015], "Ni from the precursor alone": [0.013, 0, 0, 0, 0, 0, 0], "at_400_°C_where_the_cycles_give_no_growth": {"left_on_each_nm2": {"Cl*": 8.0}, "most_limiting_step": "CH3CH(CH3)OH* → CH3CH(CH3)O* + H*, in the dose and purge of CH3CH(CH3)OH. Its barrier on the bare face is 0.76 eV. Made ten times faster both ways, it raises the growth a few cycles later from 0.015 to 0.061, the most of 8 tried that pile up no residue. Over the last 20 of 200 more cycles the mean growth is 0.061 with that haste, and 0.015 without."}}, "optB88-vdW": {"outcomes": {"50 to 125 °C": "no growth of Ni", "150 to 250 °C": "no growth of Ni, with solid NiCl2 favoured", "275 to 325 °C": "no growth of Ni", "350 to 450 °C": "unlimited growth", "475 to 650 °C": "unlimited growth, with solid C favoured"}, "°C": [100, 150, 200, 250, 300, 350, 400], "Ni in a cycle": [0, 0, 0, 0, 0.028, 0.22, 1.1], "Ni from the precursor alone": [0.017, 0, 0, 0, 0.028, 0.22, 1.1], "at_325_°C_where_the_cycles_give_no_growth": {"left_on_each_nm2": {"Cl*": 8.2}, "most_limiting_step": "2 Cl* → Cl2(g), in the dose and purge of NiCl2. Its barrier on the bare face is 4.47 eV. Made ten times faster both ways, it raises the growth a few cycles later from 0.083 to 0.33, the most of 2 tried that pile up no residue. Over the last 20 of 200 more cycles the mean growth is 0.33 with that haste, and 0.083 without."}}, "RPBE": {"outcomes": {"50 to 625 °C": "no growth of Ni", "650 °C": "unlimited growth"}, "°C": [100, 150, 200, 250, 300, 350, 400], "Ni in a cycle": [0, 0, 0, 0, 0, 0, 0], "Ni from the precursor alone": [0, 0, 0, 0, 0, 0, 0], "at_400_°C_where_the_cycles_give_no_growth": {"left_on_each_nm2": {"Cl*": 2.6}, "most_limiting_step": "2 Cl* → Cl2(g), in the dose and purge of NiCl2. Its barrier on the bare face is 3.50 eV. Made ten times faster both ways, it raises the growth a few cycles later from 0.0012 to 0.011, the most of 5 tried that pile up no residue. Over the last 20 of 200 more cycles the mean growth is 0.011 with that haste, and 0.0012 without."}}, "rev-vdW-DF2, if every adsorbate crowds every other": {"50 to 150 °C": "no growth of Ni", "175 to 225 °C": "no growth of Ni, with solid NiCl2 favoured", "250 to 300 °C": "no growth of Ni", "325 to 500 °C": "unlimited growth", "525 to 650 °C": "unlimited growth, with solid C favoured"}, "rev-vdW-DF2, if a metal atom can join or leave the film with one halogen, as at a kink": {"50 to 75 °C": "no growth of Ni", "100 to 225 °C": "no growth of Ni, with solid NiCl2 favoured", "250 to 275 °C": "no growth of Ni", "300 °C": "unlimited growth, with solid NiCl2 favoured", "325 to 475 °C": "unlimited growth", "500 to 650 °C": "unlimited growth, with solid C favoured"}}, "one_simulated_cycle": {"about": "Cycle 3 of rev-vdW-DF2's simulation at 325 °C, on each nm². Only the largest amounts are given.", "doses": [{"dose": "NiCl2", "gases_given_off_less_taken_up": {"NiCl2(g)": -0.16, "Cl2(g)": 0.15, "[NiCl2]2(g)": -0.007}, "left_after_its_purge": {"Cl*": 8.2}}, {"dose": "CH3CH(CH3)OH", "gases_given_off_less_taken_up": {"NiCl2(g)": 0.018}, "left_after_its_purge": {"Cl*": 8.2}}]}, "simulated_window_up_to_400_°C": {"rev-vdW-DF2": "none", "r²SCAN+rVV10": "none", "optB88-vdW": "none", "RPBE": "none", "agreement": "No functional has one.", "rev-vdW-DF2, if every adsorbate crowds every other": "none", "rev-vdW-DF2, if a metal atom can join or leave the film with one halogen, as at a kink": "none"}}